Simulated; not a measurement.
{"material": "amorphous Si₆₀C₄₀ at 2.468 g/cm³", "nominal_atomic_percent": {"C": 40.0, "Si": 60.0}, "how_its_cells_were_made": "Learned potentials (NEPs) cooled 6 melts of about 100 atoms (starting temperature 3200 to 3700 K) at 7.2 to 130 K/ps, at the stated density. Of several coolings of each, the amorphous one of lowest energy was annealed by the learned potential PET-MAD. The amorphous ones were 6 from the NEP fitted to PBEsol. VASP, in r²SCAN+rVV10 without spin, then relaxed each glass's atoms at 0 K. Springs hindered gas molecules from forming while it was hot. The density is an input. So fast a quench leaves far more dangling bonds than a real film has, and the composition may really crystallise or unmix.", "cell": "Number 5 of 5. One cell's values scatter about the glass's.", "atoms_in_the_cell": {"C": 40, "Si": 60}, "structure": {"method": "A learned potential's quench, last relaxed in r²SCAN+rVV10 by our DFT code.", "cubic_cell_side_angstrom": 11.337, "positions_angstrom": {"C": [[2.29, 4.28, 1.75], [4.79, 9.39, 6.57], [11.33, 1.82, 2.51], [3.05, 1.24, 2.39], [6.74, 8.43, 9.08], [2.69, 1.59, 8.03], [3.17, 6.71, 0.04], [8.24, 1.75, 1.71], [7.33, 10.37, 2.71], [10.86, 2.03, 10.77], [4.38, 9.65, 3.3], [3.67, 0.79, 5.24], [8.89, 8.23, 11.33], [4.91, 10.71, 9.5], [6.05, 5.67, 10.58], [2.07, 10.33, 8.21], [2.35, 7.42, 2.75], [3.86, 6.84, 5.14], [8.06, 5.71, 1.58], [1.21, 7.55, 9.2], [1.34, 10.3, 3.53], [5.97, 2.26, 9.73], [2.76, 9.79, 0.72], [3.84, 4.08, 6.67], [0.54, 5.02, 10.5], [5.02, 6.18, 2.31], [2.77, 1.09, 10.69], [9.17, 6.99, 10.35], [7.74, 10.91, 10.76], [8.3, 0.08, 5.59], [6.09, 1.82, 3.64], [0.46, 0.52, 6.0], [5.63, 8.71, 0.48], [4.26, 3.77, 3.89], [5.5, 0.45, 0.96], [10.19, 10.76, 1.5], [0.27, 7.78, 0.71], [0.15, 10.31, 10.31], [3.42, 4.07, 9.99], [5.05, 3.17, 1.01]], "Si": [[1.35, 6.32, 7.76], [10.83, 0.69, 9.48], [9.59, 2.63, 2.49], [7.83, 8.7, 3.56], [1.68, 2.49, 2.24], [6.78, 6.21, 7.14], [11.07, 11.25, 3.11], [11.19, 0.94, 0.83], [4.06, 7.59, 3.36], [6.74, 5.72, 2.94], [1.08, 0.62, 7.69], [5.26, 3.76, 10.57], [4.17, 1.87, 3.81], [8.4, 11.27, 1.31], [6.08, 2.14, 7.89], [6.39, 1.96, 1.79], [0.68, 9.29, 8.83], [8.77, 11.09, 9.09], [11.03, 6.93, 2.36], [3.16, 7.53, 9.7], [0.48, 4.22, 8.71], [1.6, 11.07, 11.31], [5.66, 10.07, 1.89], [6.1, 0.56, 10.5], [4.19, 4.39, 2.16], [11.27, 6.77, 10.47], [4.91, 10.57, 4.99], [6.95, 0.2, 4.23], [8.96, 9.53, 5.51], [2.84, 9.55, 6.7], [2.36, 2.58, 9.55], [5.61, 6.83, 9.09], [3.39, 4.96, 5.02], [1.07, 8.36, 3.81], [3.99, 1.51, 0.78], [10.21, 0.18, 5.21], [6.11, 3.64, 4.28], [2.87, 10.56, 2.48], [1.68, 5.62, 3.06], [2.3, 5.0, 11.26], [8.0, 5.53, 11.01], [2.12, 7.97, 1.0], [9.71, 4.82, 1.75], [10.42, 3.82, 10.88], [10.52, 9.33, 0.3], [7.22, 9.08, 10.8], [3.91, 2.03, 6.76], [3.3, 0.18, 9.09], [2.12, 7.51, 5.84], [1.95, 11.14, 5.18], [7.42, 0.29, 7.29], [9.76, 9.22, 7.76], [5.84, 4.09, 6.62], [5.21, 7.62, 6.14], [5.9, 9.89, 8.09], [3.04, 4.78, 8.25], [8.77, 7.46, 1.8], [8.37, 7.55, 8.6], [5.05, 6.81, 0.55], [4.19, 9.42, 10.75]]}}, "density": {"method": "It's an input.", "g_per_cm3": 2.47}, "pressure": {"method": "The static pressure at that density, in r²SCAN+rVV10 by our DFT code.", "known_error": "It was within 1.5 GPa of VASP's in 19 films. It depends on the quench, and isn't a prediction of a deposited film's stress.", "gpa": -6.7}, "thermal_conductivity": {"method": "Calculated by the harmonic theory of Allen and Feldman, in r²SCAN+rVV10 without spin, by our plane-wave PAW DFT code. That relaxed the cell's atoms again at its volume, to 0.003 eV/Å, and found its force constants by perturbation theory, at 500 eV and the k-point (¼, ¼, ¼). They were interpolated to 4×4×4 wavevectors. The long-ranged forces of the Born charges are left out in this cell, where the filled and empty levels at that k-point, which may be a defect's, lie within 0.5 eV, and the levels there are smeared by 0.05 eV. A mode's diffusivity sums its couplings to the others by the heat flux, and we gave that sum's delta function a Gaussian's standard deviation of 1.5 meV, which is four spacings of the lower half of the modes. The modes have Bose–Einstein statistics, and the structure is frozen at every temperature. Anharmonicity, the long free paths of sound waves, any electrons' heat and a film's interfaces are left out.", "known_error": "It failed its check, and can read far too low. For 17 films of silicon nitride, silicon and carbon at room temperature, it gave a median 0.7 of the measured value, and 0.4 to 1.0 for eight in ten. It told them apart no better than one constant does. Hydrogenated silicon came out at a third of the measured value, and a bulk diamond-like carbon at under a tenth. Three carbon films read 0.8 to 1.5 at room temperature, and 0.4 to 0.9 at 100 K.", "cautions": ["Some of these results are doubtful; see the notes after them."], "at_300_k_w_per_m_k": 0.928, "along_x_y_and_z_at_300_k_w_per_m_k": [0.875, 0.956, 0.952], "by_temperature_w_per_m_k": {"100 K": 0.407, "150 K": 0.625, "200 K": 0.77, "250 K": 0.865, "300 K": 0.928, "400 K": 1.0, "500 K": 1.04, "600 K": 1.06}, "notes_on_the_results": {"cautions": ["In this cell, halving or doubling the Gaussian changes the value at 100 K by 14%."]}}, "notes_on_the_results": {"remarks": ["One melt gave no relaxation. The relaxation stalled.", "The cells that count have small voids, as 2% of their volume lies over 2.5 Å from any atom."]}, "run_times": ["r²SCAN+rVV10 relaxation, perturbation theory and Allen–Feldman sums in our DFT code (100 atoms): 514 s on 16 vCPUs (AMD EPYC)."]}